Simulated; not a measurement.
{"formula": "La3ScAl2O9", "space_group": "P-3m1", "property": "Bader charges", "method": {"name": "r²SCAN, with Bader's analysis of the density", "program": "our DFT code", "known_error": "In our tests on over 100 crystals, our DFT code's and VASP's mean charges of an element differed by 0.01 e in the median, and by about 0.3 e at most, in perchlorates, where our DFT code's match a calculation with all the electrons."}, "notes": ["Sites are numbered by element in the order of the structure's list, and are given only where an element's atoms differ by 0.05 e or more.", "A Bader charge is not an oxidation state: in a salt it's usually smaller, and in an alloy it also counts how the atoms share the space.", "Our own script averages the atoms' charges, and gives any maximum of the density on a bond between two like atoms of a non-metal or metalloid to those atoms.", "The remaining notes are on the crystal's structure and ground state.", "The gap in r²SCAN is typically 20 to 30% too narrow, by our tests."], "structure": {"cell": {"a": 5.464, "c": 6.724}, "sites": [["La", "1a", 0, 0, 0], ["La", "2d", "1/3", "2/3", 0.325], ["Sc", "1b", 0, 0, 0.5], ["Al", "2d", "1/3", "2/3", 0.8386], ["O", "3e", 0.5, 0, 0], ["O", "6i", 0.173, 0.827, 0.6782]], "relaxed_in": "r²SCAN", "starting_structure": "a calculated one from the Alexandria database"}, "values": {"mean_charges_e": {"La": 2.16, "Sc": 2.04, "Al": 2.59, "O": -1.52}, "charges_of_unlike_sites_e": {"O1": -1.58, "O2": -1.49}, "mean_basin_volumes_Å3": {"La": 17.5, "Sc": 7.4, "Al": 3.0, "O": 12.0}}, "ground_state": {"method": "r²SCAN", "program": "our DFT code", "energy_above_hull_meV_per_atom": 51, "magnetic_order": "none"}, "run_times": {"this_property": ["Our DFT code, r²SCAN single point with Bader charges (15 atoms, 288 k-points): 16 s on 4 vCPUs (AMD EPYC)."]}}